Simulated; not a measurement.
{"formula": "Fe3PtP4", "space_group": "Pm", "property": "electric field gradients and quadrupole couplings", "method": {"name": "r²SCAN", "program": "dft", "known_error": "In our tests on 74 crystals, none a known magnet or with a U, 83 quadrupole couplings lay typically 10% from the measured ones, but small ones can be far off, and in four salts with nearly degenerate d orbitals Fe's Mössbauer splittings were mostly 1.6 to 3 times too large."}, "notes": ["The gradients are for atoms at rest. Vzz is the tensor's principal value of largest size. A site's number counts its element's sites in the structure's order.", "Spin–orbit coupling is left out, which can move the gradients at and beside Pt. In our tests it moved some heavy elements' by next to nothing, and Bi's in Bi₂Se₃ by over half.", "The gradients are those of the magnetic state, whose order, uneven filling of the orbitals or slight distortion can give a site a gradient or an asymmetry that the structure's symmetry forbids. Where it makes a site's atoms differ, the largest is given.", "The remaining notes are on the crystal's structure and ground state.", "r²SCAN puts the magnetic metals Cr, Fe and Co too low in energy beside many of their compounds, so one that has been made can seem unstable, most of all where that element is among its competing phases."], "caution": "Some of these results are doubtful; see the notes after them.", "structure": {"cell": {"a": 5.154, "b": 3.306, "c": 5.715, "beta": 91.11}, "sites": [["Fe", "1a", 0, 0, 0], ["Fe", "1a", 0.4956, 0, 0.9162], ["Fe", "1b", 0.0027, 0.5, 0.3994], ["Pt", "1b", 0.5038, 0.5, 0.5085], ["P", "1a", 0.1633, 0, 0.6343], ["P", "1a", 0.7124, 0, 0.2672], ["P", "1b", 0.286, 0.5, 0.1133], ["P", "1b", 0.8265, 0.5, 0.7959]], "relaxed_in": "r²SCAN", "starting_structure": "a guess, made by putting other elements into another crystal's structure, and relaxing or resizing it with learned potentials"}, "values": {"sites": {"Fe1": {"Vzz_1e21_V_per_m2": 0.82, "asymmetry": 0.67, "Vzz_axis": "towards a neighbouring P"}, "Fe2": {"Vzz_1e21_V_per_m2": 4.65, "asymmetry": 0.99}, "Fe3": {"Vzz_1e21_V_per_m2": 3.43, "asymmetry": 0.38, "Vzz_axis": "at 34° to its shortest bond (to P)"}, "Pt": {"Vzz_1e21_V_per_m2": null}, "P1": {"Vzz_1e21_V_per_m2": -6.27, "asymmetry": 0.69}, "P2": {"Vzz_1e21_V_per_m2": -1.85, "asymmetry": 0.97}, "P3": {"Vzz_1e21_V_per_m2": 7.39, "asymmetry": 0.43}, "P4": {"Vzz_1e21_V_per_m2": 5.69, "asymmetry": 0.12}}}, "ground_state": {"method": "r²SCAN", "program": "dft", "energy_above_hull_meV_per_atom": 162, "magnetic_order": "ferromagnetic", "kind_of_order_is_decided_in_this_method": false}, "notes_on_the_results": {"notes": ["In 10²¹ V/m², Vzz comes out as +12.8 (asymmetry 0.67) at Pt. That isn't given as a value, since it's what is left of large parts that cancel, on which our codes have disagreed.", "By Löwdin's projections, Fe1's d orbitals hold 7.15 electrons, and dxy + dx²−y² − (dxz + dyz)/2 − dz² is +0.08, with z along the axis of Vzz; Fe2's d orbitals hold 7.05 electrons, and dxy + dx²−y² − (dxz + dyz)/2 − dz² is +0.09, with z along the axis of Vzz; Fe3's d orbitals hold 7.13 electrons, and dxy + dx²−y² − (dxz + dyz)/2 − dz² is +0.13, with z along the axis of Vzz. These counts move charge from anions to cations, so they compare only between sites with like neighbours, and to about 0.03 electron. A positive imbalance makes Vzz more positive, but uneven p orbitals, which aren't counted, often outweigh it.", "At P1, P2, P3 and P4, a coarser mesh of k-points may change the gradient by up to a quarter, or by 0.04 × 10²¹ V/m² where it is small.", "Where the asymmetry is near 1, Vzz's sign and axis say little.", "The remaining notes are on the crystal's structure and ground state.", "The magnetic order is undecided, since the lowest states are too close to rank with confidence. DFT often gives a metal weak moments that the real one lacks, so this one's may not be real."]}, "run_times": {"this_property": ["r²SCAN single point with electric field gradients, 2 runs (8 atoms, spin-polarised): 3.2 min (1,848 k-points) and 3.8 min (4,032 k-points) on 16 vCPUs.", "r²SCAN single point (8 atoms, 924 k-points, spin-polarised): 2.1 min on 16 vCPUs (Intel Xeon).", "Together these used 2.4 vCPU-hours."]}}